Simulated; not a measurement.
{"material": "amorphous C₄₅N₂₃Si₁₇H₁₅ at 3.127 g/cm³", "family": "covalent amorphous films", "design": {"base": "C", "second": "N", "second_percent": 23, "third": "Si", "third_percent": 17, "fourth": "H", "fourth_percent": 15, "packing": 104}, "nominal_atomic_percent": {"C": 45.0, "H": 15.0, "N": 23.0, "Si": 17.0}, "method": "Learned potentials (NEPs) cooled 6 melts of about 112 atoms (starting temperature 4000 K) at 8.8 to 35 K/ps, at the design's density. Of several coolings of each, the amorphous one of lowest energy was annealed by the learned potential PET-MAD. The amorphous ones were 6 from NEP89. r²SCAN+rVV10 then relaxed each glass's atoms at 0 K. Springs hindered gas molecules from forming while it was hot, and where there is Si they also hinder any O from bonding to C or H. The density is an input. So fast a quench leaves far more dangling bonds than a real film has, and the composition may really crystallise or unmix. VASP then calculated the cells in r²SCAN+rVV10 at one k-point, without spin. A cell counts as relaxed if no force is over 0.15 eV/Å. A learned potential proposes how the ions follow a strain or a field, and directions in which it slides are pinned. That can leave one cell's modulus a fifth too high. The moduli are Voigt's averages, an upper bound. Neighbours are counted within 0.4 Å of the sum of their covalent radii but not across four-membered rings, and their means are over the atoms other than hydrogen. The mean bond length averages each kind of bond's median, and leaves out bonds to hydrogen. The formation energy is from the elements' crystals and molecules, whose runs had their own cutoff and k-meshes, with no correction. The electrons' responses are plain r²SCAN's. The spectrum is of independent electrons on a finer mesh, with the empty bands raised by HSE06's shift. The index is at 633 nm, from ε∞ in a finite field, with that spectrum's dispersion. A defect's absorption can pull a cell's index below √ε∞.", "check_against_measurements": {"summary": "Against measurements on deposited films, at their measured densities, this method's mean error, and its root-mean-square error in a change, were: Young's modulus 15% high and 31% (9 cases, and 4 with no value); index 31% high and 76% (10 cases, and 7 with no value); dielectric constant κ 4% low and 23% (13 cases, and 1 with no value). Over amorphous materials of all sorts, they were 1% high and 2% for 50 bond lengths, and 1% high and 13% for 53 coordination numbers. The index did no better than predicting no change. No formation energy or thermal conductivity was compared.", "properties": {"Young's modulus": {"bar": "missed, with an error in a change of 31%, against a bar of 22% and 143% for predicting no change", "least_change_taken_as_resolved": "37%"}, "dielectric constant κ": {"bar": "missed, with an error in a change of 23%, against a bar of 15% and 40% for predicting no change", "least_change_taken_as_resolved": "27%"}, "mean bond length": {"bar": "missed, with an error in a change of 2.7% among films, against a bar of 2% and 22% for predicting no change", "least_change_taken_as_resolved": "4%"}, "mean coordination number": {"bar": "missed, with an error in a change of 13% (15% among films), against a bar of 10% and 69% for predicting no change", "least_change_taken_as_resolved": "17%"}}, "failed": {"refractive index": "an error in a change of 76%, against a bar of 3.5% and 18% for predicting no change"}}, "caution": "Some of these results are doubtful; see the notes after them.", "density_g_per_cm3": {"mean": 3.127, "standard_error": 0.0, "cells": 6}, "youngs_modulus_gpa": {"mean": 377.154, "standard_error": 8.814, "cells": 6}, "mean_coordination": {"mean": 3.641, "standard_error": 0.031, "cells": 6}, "mean_bond_length_angstrom": {"mean": 1.618, "standard_error": 0.007, "cells": 6}, "formation_energy_ev_per_atom": {"mean": -0.054, "standard_error": 0.009, "cells": 6}, "pressure_gpa": {"mean": 19.437, "standard_error": 1.43, "cells": 6}, "reuss_lower_bound_on_youngs_modulus_gpa": 362.213, "neighbours": {"C": {"C": {"number": 2.963, "median_distance_angstrom": 1.506}, "H": {"number": 0.302, "median_distance_angstrom": 1.085}, "N": {"number": 0.206, "median_distance_angstrom": 1.441}, "Si": {"number": 0.239, "median_distance_angstrom": 1.86}}, "H": {"C": {"number": 0.91, "median_distance_angstrom": 1.085}, "N": {"number": 0.09, "median_distance_angstrom": 1.019}}, "N": {"C": {"number": 0.403, "median_distance_angstrom": 1.441}, "H": {"number": 0.058, "median_distance_angstrom": 1.019}, "Si": {"number": 2.597, "median_distance_angstrom": 1.713}}, "Si": {"C": {"number": 0.632, "median_distance_angstrom": 1.86}, "N": {"number": 3.509, "median_distance_angstrom": 1.713}, "Si": {"number": 0.105, "median_distance_angstrom": 2.583}}}, "notes_on_the_results": {"known_limit": "A later test found that the cells of amorphous C₄₅N₂₃Si₁₇H₁₅ at 3.127 g/cm³ (a packing of 104) have partly unmixed. On average, C is 69% of the atoms in a cell's richer half and 14% in the other, where a random mix would give about 53% and 37%. The means over the cells may therefore depend on their size, and needn't be a uniform film's. ", "remarks": ["Cell 1 gave no response to a field. Its ε∞ was very uneven or far too large, as a level in the gap can make it, and is left out.", "Cell 3 gave no response to a field. The electrons didn't reach self-consistency.", "Cell 4 gave no response to a field. Its ε∞ was very uneven or far too large, as a level in the gap can make it, and is left out.", "HSE06's highest filled and lowest empty levels at Γ, which may be a defect's, lie 1.61, 1.80, 1.37, 0.77 eV apart in the cells. It puts the six levels on each side of the gap 0.83 eV further apart, on average, than r²SCAN does."]}, "run_times": ["melt and quenches on learned NEPs in LAMMPS, and an anneal on PET-MAD-S 1.6, 6 runs (111 to 114 atoms): 3,300 to 4,762 s each on 4 vCPUs (AMD EPYC, Intel Xeon).", "r²SCAN+rVV10 relaxation in VASP, 6 runs (111 to 114 atoms): 258 to 484 s each on 16 vCPUs (AMD EPYC, Intel Xeon).", "r²SCAN response to a field in VASP, 3 runs (111 to 114 atoms): 377 to 1,140 s each on 16 vCPUs (AMD EPYC, Intel Xeon).", "r²SCAN+rVV10 force constants in VASP, 3 runs (111 to 114 atoms): 444 to 512 s each on 16 vCPUs (AMD EPYC).", "r²SCAN+rVV10 elastic constants in VASP, 6 runs (111 to 114 atoms): 519 to 764 s each on 16 vCPUs (AMD EPYC, Intel Xeon).", "HSE06 levels in VASP, 4 runs (111 to 114 atoms): 53 to 99 s each on 16 vCPUs (AMD EPYC, Intel Xeon).", "r²SCAN optical spectrum in VASP, 4 runs (111 to 114 atoms): 208 to 672 s each on 16 vCPUs (AMD EPYC, Intel Xeon).", "r²SCAN response to a field in VASP, with no result: 2,629 s on 16 vCPUs (AMD EPYC)."]}